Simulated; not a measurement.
{"formula": "Ta3N5", "space_group": "Cmcm", "property": "point defect", "of": {"defect": "Cr on Ta's site", "site": ["Ta", "8f", 0, 0.1334, 0.56]}, "method": {"name": "DD-RSH-CAM supercell at one k-point, with the atoms relaxed from where r²SCAN left them after a search in PBEsol, and corrected for its size, with r²SCAN's changes of energy in a larger supercell of 160 atoms", "program": "VASP 6.6.1, with our DFT code for the band gap and the permittivities, and pydefect 0.10.1 for the correction", "known_error": "Only four levels of V to Ni in semiconductors were checked, which were 0.5 eV from measured ones on average and up to 1.2; those tests had no larger supercell and no relaxation in the hybrid. This method failed a later check on 3d metals on a host atom's site, though it would have passed without the cases in Ge. It missed 4 of 13 measured levels, and we allowed at most a fifth. With each missed one put at a band edge, it was off by 27% of the gap on average, and a guess of mid-gap by 28%. That leaves out 32 more, which it hadn't settled or hadn't been run for. Of the 8 in hosts other than Ge it missed 1, and was off by 19%, against that guess's 23%."}, "notes": ["Only the nearest neighbours are listed, so longer bonds may be left out. An element's sites are numbered in the order in which the structure lists them.", "The remaining notes are on the crystal's structure and ground state.", "The gap in r²SCAN is typically 20 to 30% too narrow, by our tests."], "caution": "Some of these results are doubtful; see the notes after them.", "values": {"host_band_gap_eV": 2.35, "stable_charges": null, "transition_levels": [{"charges": "0/-2", "above_valence_band_eV": null, "below_conduction_band_eV": null}]}, "structure": {"cell": {"a": 3.873, "b": 10.26, "c": 10.296}, "sites": [["Ta", "4c", 0, 0.1968, 0.25], ["Ta", "8f", 0, 0.1334, 0.56], ["N", "4c", 0, 0.7631, 0.25], ["N", "8f", 0, 0.047, 0.1188], ["N", "8f", 0, 0.3079, 0.0741]], "relaxed_in": "r²SCAN", "starting_structure": "a measured one from the Crystallography Open Database"}, "ground_state": {"method": "r²SCAN", "program": "our DFT code", "energy_above_hull_meV_per_atom": 0, "magnetic_order": "none"}, "notes_on_the_results": {"notes": ["Charges from +1 to −3 were calculated, in a supercell of 80 atoms whose images lie 10.3 Å apart. There, at one mean-value k-point, away from Γ, VASP relaxed 66 defect structures with PBEsol, and then, with r²SCAN, the best at each charge that the defect held. A relaxation stops, often at its first step in the second functional, once it is predicted to gain under 4 meV more in the first or 8 meV in the second, and that gain is counted. One that runs out of steps may have up to 50 meV left. The size correction (after Kumagai and Oba) uses a static permittivity of 33 to 56 by axis. Each of two sites of Ta had its own search through the charges. The numbers here are for the site Ta2, on which the defect costs least in r²SCAN, to within 0.05 eV, at a charge of 0.", "VASP then relaxed the perfect cell and six of the defect's structures in DD-RSH-CAM, on the same lattice. The perfect cell's atoms moved by up to 0.01 Å, which gained 0.04 eV, and the defect's structures were given the same moves beforehand. The valence-band top is the perfect cell's highest level, moved by r²SCAN's step from its k-point to the true top. The gap of 2.35 eV is DD-RSH-CAM's by our DFT code on r²SCAN's structure, plus the 0.01 eV by which relaxing widened it at the cell's k-point. These values leave out spin–orbit coupling, which hardly changes the ground state's gap. DD-RSH-CAM's share of exact exchange falls from 100% at short range to 11% at long range, which is the inverse of the crystal's electronic permittivity, and is half way between at 0.3 Å. Where a band edge is made of d levels whose shell isn't full, DD-RSH-CAM's gap can be far too wide: by 1 to 3 eV in the monoxides from MnO to NiO (Liu et al., 2020, J. Phys.: Condens. Matter 32, 015502). In our tests it is 0.7 eV too wide in TiO₂, whose shell is empty, and in LiCoO₂, whose cobalt has no moment, it is 6.5 eV where HSE06 gives 4.2.", "With r²SCAN, VASP also relaxed the states that are stable or nearly so in a larger supercell, of 160 atoms whose images lie 12.9 Å apart, and corrected them likewise. That changed their energies by +0.02 eV at +1, −0.03 eV at 0, +0.01 eV at −1 and +0.04 eV at −2. DD-RSH-CAM wasn't run in that cell, and its energies at those charges are given the same changes.", "As the Fermi level rises through the gap, the defect's charge seems to go from 0 to −2. (0/−2) isn't settled, and came out 0.56 eV above the valence-band top and 1.79 eV below the conduction-band bottom. It takes more than one electron at once, but there the charge −1 lies 0.03 eV higher, so near that a negative U isn't shown. No positive state was found to be stable in the gap.", "Counting from the valence-band top, the study from r²SCAN's energies, in HSE06's gap of 2.2 eV, has (+1/0) at 0.78 eV; (0/−1) at 1.00 eV; (−1/−2) at 1.30 eV. That puts (+1/0) 1.46 eV, (0/−1) 1.24 eV and (−1/−2) 0.94 eV below HSE06's conduction-band bottom.", "At a charge of 0, with one unpaired electron and 86% of the atoms' spin on one Cr and one N, it has 6 N at 1.79 to 2.25 Å, where Ta had 6 N at 1.94 to 2.26 Å. At a charge of −2, with three unpaired electrons and 92% of the atoms' spin on one Cr, it has 6 N at 2.03 to 2.24 Å, where Ta had 6 N at 1.94 to 2.26 Å.", "The defect's own relaxation in DD-RSH-CAM gained 0.10 eV at +1, 0.36 eV at 0, 0.03 eV at −1, 0.03 eV at −2 and 0.49 eV at −3.", "The following capture's numbers are only for information, and aren't settled, since one of its two states isn't counted as stable. At a charge of 0 the defect can capture an electron from the conduction-band bottom, which frees 1.76 eV. The atoms then move, by 5.9 amu^½ Å in mass-weighted distance, and give 1.21 eV to phonons, so the emission peaks at 0.55 eV. Of that relaxation, 0.18 eV is the correction for the cell's size, mostly for the ions' polarisation beyond it. The motion and its forces are only those within the cell. By the forces that set off that motion, the phonons' mean energy is 50 meV, and so the Huang–Rhys factor is 24. That makes the band 0.58 eV wide at half its height in the cold, and 0.67 eV at 300 K. The two states' parabolas cross 0.06 eV up, which is the classical barrier to capture without light. Any error in DD-RSH-CAM's gap passes into these energies. This capture is at the level (0/−1), 0.59 eV above the valence-band top and 1.76 eV below the conduction-band bottom. That isn't among the levels above, since the state at a charge of −1 misses being stable by 0.03 eV where it comes nearest. In that state, with two unpaired electrons and 83% of the atoms' spin on one Cr, it has 6 N at 1.86 to 2.40 Å, where Ta had 6 N at 1.94 to 2.26 Å.", "Where Cr has a partly filled d or f shell, its levels are less sure, since its starting structures and spins come from semilocal functionals, and a hybrid too can misplace such a shell. At a charge of 0 the host's own atoms have taken moments in the hybrid, which the runs without spin lack. That can make it far too stable, so these levels and energies can't be trusted.", "The levels on the other site are only for information, and are from r²SCAN's energies in the first supercell, counted from HSE06's valence-band top. On Ta1 it costs 0.23 eV more in mid-gap, and has (+1/0) at 0.38 eV; (0/−1) at 0.57 eV; (−1/−2) at 1.08 eV.", "The functionals r²SCAN and HSE06 agree that this defect can turn positive (a donor level) or negative (an acceptor level), and that it is stable at a charge of +1, 0, −1 and −2. A level counts here however deep it is, and needn't dope the crystal. The defect has no settled list of charges in DD-RSH-CAM. Of the levels that can be compared, (+1/0) differs most: r²SCAN and HSE06 put it 35% and 17% of the way up their gaps, and differ by 18% of the gap. Levels that aren't settled in DD-RSH-CAM are left out of this comparison, and the functionals may differ more on those. These results aren't independent: each hybrid starts from r²SCAN's structures and spins and tries no other charge, and r²SCAN takes HSE06's band edges.", "Across a series of dopants on Ta's site in this crystal, r²SCAN and HSE06 agree on the trend of the levels that both give as values. Among 7 dopants, 10 pairs of those levels have the same charges and lie at least 5% of the gap apart in some functional, and both put 10 of these pairs in the same order. That leaves out any level that one of them doesn't settle, on which they may agree less. On whether a dopant can turn positive, negative, both or neither anywhere in the gap, they agree for 10 of the 10 whose stable charges both give. DD-RSH-CAM has too few of those levels to be compared."]}, "run_times": {"this_property": ["Our DFT code, r²SCAN DFPT permittivity and Born charges with their ground state (16 atoms, 80 k-points, further k-points of its own for the field's response): 34 s on 16 vCPUs (Intel Xeon).", "Our DFT code, RPA@r²SCAN dielectric matrix at one q-point with its ground state (16 atoms, 3 k-points, 853 empty bands, 150 eV screening cutoff): 14 s on 16 vCPUs (AMD EPYC).", "Our DFT code, DD-RSH-CAM single point (16 atoms, 81 k-points): 90 s on 16 vCPUs (Intel Xeon).", "Our DFT code, DD-RSH-CAM's screened stand-in single point with band energies (16 atoms, 81 k-points, bands at 10 k-points): 2.2 min on 16 vCPUs (AMD EPYC).", "Our DFT code, r²SCAN single point (16 atoms, 48 k-points): 7 s on 4 vCPUs (AMD EPYC).", "Our DFT code, HSE06 single point with band energies (16 atoms, 81 k-points, bands at 10 k-points): 2.4 min on 16 vCPUs (AMD EPYC).", "Our DFT code, r²SCAN single point with band energies (16 atoms, 96 k-points, bands at 4 k-points): 10 s on 4 vCPUs (AMD EPYC).", "Our DFT code, r²SCAN DFPT Γ-point phonons, permittivity and Born charges with their ground state (16 atoms, 80 k-points, further k-points of its own for the field's response): 58 s on 16 vCPUs (Intel Xeon).", "pydefect, finite-size charge corrections, 79 runs: 1 to 3 s each on 4 vCPUs (AMD EPYC), summing to 3.1 min.", "Its runs, timed or not, include those on the perfect crystal, and the semilocal search for the defect's structures."]}}